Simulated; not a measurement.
{"formula": "V2PdPt3", "space_group": "Pmm2", "property": "relaxed structure and formation energy", "method": {"name": "r²SCAN", "program": "our DFT code", "known_error": "On magnetic metals in our tests, it missed measured formation enthalpies by 0.08 eV per atom and volumes by 2% on average. Its competing phases and elements may have used any of our builds. Put on one zero, their energies agreed within 0.13 meV per atom in nine of ten, but about one magnetic run in fifty ended in another state."}, "notes": ["A learned potential took the relaxation's first steps, and DFT finished it. No distortion of lower symmetry was looked for, except any that an order of spins or orbitals brings, so the crystal may be unstable against one.", "The values with spin–orbit coupling rest on a further run, with no atom moved and the spins started along c. All the others leave it out. In our tests on six compounds, our DFT code and VASP differed by 0.01 eV per atom on average in the coupling's effect on the formation energy.", "The hull is built from a list of measured and predicted phases of these elements, in the same method. Most of those were relaxed by a learned potential and then loosely by DFT, which in a few left the potential's cell as it was.", "In our tests the cohesive energies of 22 transition metals missed by 0.4 eV per atom on average, and a compound carries its elements' errors in proportion.", "The states at the Fermi level are averaged over about 0.1 eV.", "A label such as V1 counts that element's sites, in the structure's order.", "The formation energy is relative to bcc V, fcc Pd (ferromagnetic in r²SCAN, unlike the real metal; the moments lower that metal by about 10 meV per Pd atom) and fcc Pt.", "Our list of phases has no other structure of this formula, so none was compared.", "r²SCAN can give a metal moments that are too large, or that the real one lacks, and can choose the wrong order."], "structure": {"cell": {"a": 2.731, "b": 3.822, "c": 8.335}, "sites": [["V", "1a", 0, 0, 0], ["V", "1d", 0.5, 0.5, 0.4995], ["Pd", "1a", 0, 0, 0.6648], ["Pt", "1a", 0, 0, 0.3422], ["Pt", "1d", 0.5, 0.5, 0.1624], ["Pt", "1d", 0.5, 0.5, 0.836]], "relaxed_in": "r²SCAN", "before_relaxation": {"source": "a calculated one from the Open Quantum Materials Database", "space_group": "Pmm2", "cell": {"a": 2.742, "b": 3.802, "c": 8.394}, "sites": [["V", "1a", 0, 0, 0], ["V", "1d", 0.5, 0.5, 0.4981], ["Pd", "1a", 0, 0, 0.6635], ["Pt", "1a", 0, 0, 0.3445], ["Pt", "1d", 0.5, 0.5, 0.1608], ["Pt", "1d", 0.5, 0.5, 0.8379]]}}, "values": {"formation_energy_eV_per_atom": -0.552, "energy_above_hull_meV_per_atom": 5, "cohesive_energy_eV_per_atom": 5.63, "band_gap_eV": 0.0, "states_at_fermi_level_per_eV_per_atom": 0.53, "unenhanced_sommerfeld_coefficient_mJ_per_K2_per_mol_of_atoms": 1.26, "density_g_per_cm3": 15.15, "volume_Å3_per_atom": 14.5, "magnetic_order": "antiferromagnetic", "kind_of_order_is_decided_in_this_method": true, "net_moment_μB_per_formula_unit": 0.0, "formation_energy_with_spin_orbit_eV_per_atom": -0.538, "band_gap_with_spin_orbit_eV": 0.0, "states_at_fermi_level_with_spin_orbit_per_eV_per_atom": 0.52, "dimensions_of_bonding": 3, "is_polar": true, "nearest_neighbours_Å": {"Pd–Pt": 2.69, "V–Pt": 2.69}, "neighbours": {"V1": "9 Pt (4 at 2.71, 4 at 2.72 and 1 at 2.85 Å), 2 V at 2.73 Å and 1 Pd at 2.79 Å [cuboctahedron]", "V2": "6 Pt (4 at 2.69, 1 at 2.80 and 1 at 2.81 Å), 4 Pd at 2.72 Å and 2 V at 2.73 Å [cuboctahedron]", "Pd": "5 Pt (1 at 2.69 and 4 at 2.75 Å), 5 V (4 at 2.72 and 1 at 2.79 Å) and 2 Pd at 2.73 Å [cuboctahedron]", "Pt1": "1 Pd at 2.69 Å, 5 V (4 at 2.69 and 1 at 2.85 Å) and 6 Pt (2 at 2.73 and 4 at 2.79 Å) [cuboctahedron]", "Pt2": "5 V (4 at 2.71 and 1 at 2.81 Å) and 7 Pt (1 at 2.72, 2 at 2.73 and 4 at 2.79 Å) [cuboctahedron]", "Pt3": "5 V (4 at 2.72 and 1 at 2.80 Å), 3 Pt (1 at 2.72 and 2 at 2.73 Å) and 4 Pd at 2.75 Å [cuboctahedron]"}, "lowest_mixture_of_other_formulas": [{"formula": "VPt2", "space_group": "Immm", "share_of_atoms": 0.5, "formation_energy_eV_per_atom": -0.615, "structure_is_from": "the Materials Project"}, {"formula": "VPdPt", "space_group": "Cmcm", "share_of_atoms": 0.5, "formation_energy_eV_per_atom": -0.498, "structure_is_from": "our own calculations"}], "energy_above_that_mixture_meV_per_atom": 5}, "run_times": {"relaxation_and_ground_state": ["The learned potential PET-OMat, first guess at the structure, which DFT may not use (6 atoms): 10 s on 4 vCPUs (AMD EPYC).", "Our DFT code, r²SCAN single point (6 atoms, 96 k-points, spin-polarised): 2.0 min on 4 vCPUs (AMD EPYC).", "Our DFT code, r²SCAN relaxation, 6 runs (spin-polarised): from 22 s (6 atoms, 990 k-points, 4 steps) to 2.0 min (24 atoms, 120 k-points, 5 steps) on 16 vCPUs (AMD EPYC), summing to 4.8 min.", "Our DFT code, r²SCAN single point, 9 runs (6 atoms): from 13 s (504 k-points, light settings) to 48 s (990 k-points, spin-polarised) on 4 vCPUs (AMD EPYC), summing to 4.0 min.", "Our DFT code, r²SCAN single point, 13 runs (spin-polarised): from 18 s (12 atoms, 288 k-points, light settings) to 98 s (24 atoms, 144 k-points, light settings) on 16 vCPUs (AMD EPYC), summing to 9.2 min.", "Our DFT code, r²SCAN single point with band energies (12 atoms, 486 k-points, bands at 366 k-points, spin-polarised): 84 s on 16 vCPUs (AMD EPYC).", "Our DFT code, r²SCAN single point with density of states (12 atoms, 108 k-points, 864-point k-mesh for the density of states, spin-polarised): 45 s on 16 vCPUs (AMD EPYC).", "Our DFT code, r²SCAN+SOC single point with density of states (12 atoms, 108 k-points, 864-point k-mesh for the density of states): 2.5 min on 16 vCPUs (AMD EPYC).", "Together these used 5.4 vCPU-hours."]}}